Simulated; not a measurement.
{"formula": "Ga4Al5", "space_group": "Cmmm", "property": "surface energy and work function", "of": {"face": "(0 1 0)", "termination": "Ga2Al, with 3 Al at 1.97 Å beneath it as cut"}, "method": {"name": "r²SCAN on a slab", "program": "dft", "known_error": "In our r²SCAN tests, work functions were 0.2 eV too low on average and up to 0.7 (37 faces of 16 crystals), and five elements' mean surface energies within 21% of measurement; compounds' are untested."}, "notes": ["The surface stress is rough: in our test on one face of a metal, it went from 0.8 to 1.9 N/m with the mesh and the thickness.", "The cut breaks 16.5 Ga–Al (2.74 Å) and 8.2 Ga–Ga (2.74 Å) bonds per nm², for the two new faces together.", "The slab is bare and stoichiometric. A learned potential (PET-OMat) chose its cut and starting positions, from which r²SCAN relaxed it. A reconstruction may have been missed, and no other thickness was tried."], "caution": "Some of these results are doubtful; see the notes after them.", "structure": {"cell": {"a": 8.683, "b": 12.533, "c": 2.8}, "sites": [["Ga", "8p", 0.1684, 0.3435, 0], ["Al", "2c", 0.5, 0, 0.5], ["Al", "4h", 0.1643, 0, 0.5], ["Al", "4i", 0, 0.1588, 0]], "relaxed_in": "r²SCAN", "starting_structure": "a calculated one from the Alexandria database", "slab": {"atoms": 27, "thickness_A": 18.8, "surface_cell": {"a": 2.8, "b": 8.68, "gamma": 90.0}}}, "values": {"surface_energy_J_per_m2": 0.64, "work_function_eV": 4.37, "tensile_surface_stress_averaged_over_directions_N_per_m": 1.8, "outer_atoms_move_out_from_slab_middle_A": {"Al": -0.01, "Ga": 0.15}}, "ground_state": {"method": "r²SCAN", "program": "dft", "energy_above_hull_meV_per_atom": 74, "magnetic_order": "none"}, "notes_on_the_results": {"notes": ["The crystal itself has a stress across the face that comes to 0.4 N/m, so the surface stress may be off by about as much.", "The final run, on a finer mesh than the relaxation's, leaves forces of up to 0.12 eV/Å, so the moves are rough.", "The remaining notes are on the crystal's structure and ground state.", "The crystal's relaxation began in space group C2/m with 9 atoms in the primitive cell, and ended within 0.03 Å of the higher symmetry of space group Cmmm."]}, "run_times": {"this_property": ["The learned potential PET-OMat, first guess at the structure, which DFT may not use (9 atoms): 7 s on 4 vCPUs (AMD EPYC).", "The learned potential PET-OMat, screening and relaxations of candidate slabs, 3 runs (at most 112 atoms): from 43 s (1 face) to 5.3 min (13 faces) on 16 vCPUs (AMD EPYC), summing to 6.8 min.", "r²SCAN relaxation in a fixed cell, 4 runs (cell with vacuum, 4 steps): from 12 s (18 atoms, 65 k-points) to 33 s (27 atoms, 65 k-points) on 16 vCPUs (Intel Xeon), summing to 84 s.", "r²SCAN single point, 7 runs: from 9 s (9 atoms, 1,500 k-points) to 47 s (27 atoms, 100 k-points, cell with vacuum) on 16 vCPUs, summing to 3.0 min.", "Together these used 3.0 vCPU-hours.", "These runs were for 4 cuts of its faces together."]}}